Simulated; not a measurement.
{"title": "Cl₂ breaking the Ge–Si back bond of (*Si)₂GeCl₂, on Si₀.₅Ge₀.₅(100)-(2×1), with one Cl on each dimer atom (after 1 Cl₂), at site 2", "sort": "cleavage of a back bond", "process": "chemical etching, by neutral molecules or atoms in a vacuum, with no ions, light or solvent", "equation": "(*Si)₂GeCl₂ + Cl₂(g) → (*Si)GeCl₃ + *SiCl", "notation": "A star marks an atom that is bound to the rest of the solid, a dot a dangling bond, and (g) one molecule or atom in the gas.", "surface": "Si₀.₅Ge₀.₅(100)-(2×1), with one Cl on each dimer atom. The surface had already been through (*Si)₂(*SiCl)GeCl + Cl₂(g) → (*Si)₂GeCl₂ + *SiCl₂. Each earlier step gave the lowest such product that a search found, whatever its barrier.", "molecules": ["Cl₂, chlorine"], "series": [{"series": "A molecule breaks one of a surface atom's bonds (the proton's relay: none; the surface: Si₀.₅Ge₀.₅(100)-(2×1), with one Cl on each dimer atom; the site: 2; the bond: to *Si (a back bond); the atom's end groups: Cl₂; the atom's bonds to the solid: 2; the earlier steps: 1 × Cl₂)", "what_changes": "the etchant", "here": "Cl₂"}, {"series": "A molecule breaks one of a surface atom's bonds (the etchant: Cl₂; the proton's relay: none; the atom's end groups: Cl₂; the atom's bonds to the solid: 2; the earlier steps: 1 × Cl₂; the kind of bond: one to the solid)", "what_changes": "the surface and its site, and where an atom has unlike bonds the one that breaks", "here": "Si₀.₅Ge₀.₅(100)-(2×1), with one Cl on each dimer atom; site 2; (*Si)₂GeCl₂; bond to *Si (a back bond)"}, {"series": "A molecule breaks one of a surface atom's bonds (the etchant: Cl₂; the proton's relay: none; the surface: Si₀.₅Ge₀.₅(100)-(2×1), with one Cl on each dimer atom; the site: 2; the atom's end groups at first: Cl; the kind of bond: one to the solid; the earlier steps' gas: Cl₂)", "what_changes": "the number of earlier steps on that atom, and where an atom has unlike bonds the one that breaks", "here": "1, (*Si)₂GeCl₂, bond to *Si (a back bond)"}, {"series": "A molecule breaks one of a surface atom's bonds (the etchant: X₂; the proton's relay: none; the surface: Si₀.₅Ge₀.₅(100)-(2×1), with one X on each dimer atom; the site: atom 50, (*Si)₂GeX₂; the bond: to *Si (a back bond); the atom's end groups: X₂; the atom's bonds to the solid: 2; the earlier steps: 1 × X₂)", "what_changes": "the halogen X", "here": "Cl"}], "method": {"slab": "The slab was cut from the bulk crystal, with 7 atomic layers and an H-capped back. The lowest 2 layers and their H are held. For this record DFT relaxed all but the 32 held atoms of the slab's 82 (Ge₂₈Si₂₈H₁₆Cl₁₀), in a periodic cell of 11.07 by 11.07 Å at 90° (1.22 nm²) that is 27.5 Å high.", "dft": "Plane-wave PAW DFT, with a cutoff of 510 eV (around which the plane waves fade out), a 2×2 mesh of k-points shifted from Γ by 0.5 and 0.5 of a step, Gaussian smearing of 0.01 eV and a dipole correction. Each gas is one molecule in a box, at the same cutoff. Structures were converged on r²SCAN+rVV10's own forces, to 0.03 eV/Å unless a doubt says otherwise, by our optimiser, in which a learned potential only chooses the next point. Each energy is then a single point with a search for lower electronic states, magnetic ones included. The values in HSE06-D3(BJ), rev-vdW-DF2 and RPBE are such single points on r²SCAN+rVV10's structures, and not those methods' own minima or saddles. RPBE has no dispersion term, so can put a state that dispersion binds, as it does a large adsorbed molecule, far too high.", "search": "Paths were searched with the potential PET-MAD (PET-MAD-S 1.6, learned from r²SCAN without spin), with D3(BJ) added. From 2 choices of reacting atoms it relaxed 96 poses with the bonds half made, tried to climb from 2 of them to saddles, and drove the bonds from 26 other starts, and found 6 paths, repeats included. One of the lowest paths was then tried in DFT. Each saddle has a negative curvature in DFT, and was followed down on both sides. A lower path, or another reaction altogether, may exist. Any barrier between the gas and the path's start wasn't searched for in DFT. Beside those counts, a second search from 22 new starts, with another learned potential, offered DFT no further path. Paths that begin after some other reaction were refused. That was so for 7 of the first search's tries, so another reaction may come first. The lowest product was also sought by a second search, from new starts.", "clusters": "A value “on a cluster” is the slab's in HSE06-D3(BJ), plus the named method's less HSE06-D3(BJ)'s on H12Cl4GeSi5, which is cut from each structure around the reacting atoms, with H on its 12 cut bonds. A gas is its own cluster. Those runs are the DFT code's, all-electron and scalar-relativistic, with the functionals in x2c-TZVPPall with added diffuse functions, and with no counterpoise correction. CCSD(T) is on restricted Hartree–Fock orbitals, with a frozen core and frozen natural orbitals, in x2c-TZVPPall, and MP2 adds the step to x2c-QZVPPall with diffuse functions, without extrapolating. Whatever the cluster leaves out, such as most of a molecule's binding by dispersion, stays the hybrid's. As a test of the cut, the change from r²SCAN+rVV10 to HSE06-D3(BJ) in the barrier differs by 0.00 eV between cluster and slab, or 0% of that value.", "zero_point_terms": "They are harmonic, from the vibrations of 10 atoms at and around the reacting bonds, with all the others held.", "warnings": "The optimiser's points go through the program's interface for dynamics, which can warn of a trajectory's energy whenever the search jumps to an unrelated structure. A real change of electronic state at a given structure shows against its single point, and is then listed as a doubt."}, "known_errors": ["Where 17 saddles from the same search were set against experiments, mostly for small molecules on silicon and metals, r²SCAN+rVV10's energy from the gas was off by 0.38 eV on average (70% of their mean size), and too low in 16. Against seven measured activation energies of eliminations from silanes, halodisilanes and germanes in the gas, r²SCAN+rVV10 with zero-point terms was off by 0.18 eV on average (8%), and missed our mark on the changes between like reactions (0.28 eV off, or about 100% of their mean size). On those molecules ωB97M-V (7%) and CCSD(T) (5%) met our marks. The highest step of one atom's removal didn't predict the measured activation energies of eight whole etches of Si and SiO₂, and missed our mark. Three of those, all by halogens or their atoms, had a stage for which no path to a stable product was found, and the other five were off by 0.8 eV on average (about 80%).", "In a random 44 steps with a whole barrier, a harder search from another seed moved that by a mean 0.04 eV (3%), and lowered no highest saddle by over 0.05 eV, but in two it found only a barrier 0.3 or 0.5 eV (5 or 48%) higher. Of eight with a partial or stray path, it lowered one by 1.05 eV (75% of those barriers' mean). Of 11 with no barrier, it gave a saddle in one. ", "Energies are electronic ones, extrapolated to no smearing, with no zero-point, thermal or entropy terms and no spin–orbit coupling. They hold for this slab and coverage, and the slab's size wasn't varied for this case.", "A surface that earlier steps prepared may not be in its lowest form. "], "doubts": ["In this step both of the molecule's halves form new bonds. A step in which one atom is taken and the rest escapes as a radical wasn't searched, and may be easier.", "The alloy is one random arrangement, with each layer half Ge and every dimer Si–Ge, whereas Ge gathers at a real face.", "Some of these results are doubtful; see the notes after them."], "reacting_bonds": {"mechanism_searched": "The reacting Ge atom gains Cl, and the Si atom from which it parts gains Cl.", "site_and_mechanism": "directly", "bonds_to_form": ["Ge50–Cl83", "Si42–Cl84"], "bonds_to_break": ["Cl83–Cl84", "Ge50–Si42"]}, "outcome": "One saddle was found on the path.", "values": [{"quantity": "barrier", "definition": "The energy of the saddle less that of the adsorbed complex. The path itself starts 0.03 eV above the latter, and no barrier between those two was calculated.", "eV": {"r²SCAN+rVV10": 0.57, "CCSD(T) on a cluster": 0.93, "HSE06-D3(BJ)": 0.73, "rev-vdW-DF2": 0.51, "RPBE": 1.07, "ωB97M-V on a cluster": 0.98}, "agreement": "The slab's 3 methods with dispersion span 0.22 eV, or 39% of r²SCAN+rVV10's value.", "zero_point_term_to_add_eV": {"r²SCAN+rVV10": -0.01}}, {"quantity": "saddle's energy from the gas", "definition": "The energy of the saddle less that of the reactants apart. It's negative where the saddle lies below the gas's level.", "eV": {"r²SCAN+rVV10": 0.36, "CCSD(T) on a cluster": 0.72, "HSE06-D3(BJ)": 0.51, "rev-vdW-DF2": 0.32, "RPBE": 1.24, "ωB97M-V on a cluster": 0.75}, "agreement": "The slab's 3 methods with dispersion agree on the sign, and span 0.19 eV, or 53% of r²SCAN+rVV10's value. RPBE, without dispersion, has the same sign as r²SCAN+rVV10.", "zero_point_term_to_add_eV": {"r²SCAN+rVV10": 0.0}}, {"quantity": "reverse barrier", "definition": "The energy of the saddle less that of the path's end.", "eV": {"r²SCAN+rVV10": 2.87, "CCSD(T) on a cluster": 3.1, "HSE06-D3(BJ)": 2.89, "rev-vdW-DF2": 2.56, "RPBE": 2.56, "ωB97M-V on a cluster": 3.26}, "agreement": "The slab's 3 methods with dispersion span 0.33 eV, or 11% of r²SCAN+rVV10's value.", "zero_point_term_to_add_eV": {"r²SCAN+rVV10": -0.04}}, {"quantity": "largest rise", "definition": "Each method's own largest rise from one state to a later one, between the reactants and the products, among the states that it calculated. In r²SCAN+rVV10 it's from the adsorbed complex to the saddle.", "eV": {"r²SCAN+rVV10": 0.57, "CCSD(T) on a cluster": 0.93, "HSE06-D3(BJ)": 0.73, "rev-vdW-DF2": 0.51, "RPBE": 1.24, "ωB97M-V on a cluster": 0.98}, "agreement": "The slab's 3 methods with dispersion span 0.22 eV, or 39% of r²SCAN+rVV10's value.", "zero_point_term_to_add_eV": {"r²SCAN+rVV10": -0.01}}, {"quantity": "adsorption energy", "definition": "The energy of the adsorbed complex less that of the reactants apart. It's negative where the gas binds, before it reacts. Only places near the reacting sites were searched.", "eV": {"r²SCAN+rVV10": -0.21, "CCSD(T) on a cluster": -0.21, "HSE06-D3(BJ)": -0.22, "rev-vdW-DF2": -0.19, "RPBE": 0.17, "ωB97M-V on a cluster": -0.22}, "agreement": "The slab's 3 methods with dispersion agree on the sign, and span 0.03 eV, or 14% of r²SCAN+rVV10's value. RPBE, without dispersion, has the opposite sign to r²SCAN+rVV10.", "zero_point_term_to_add_eV": {"r²SCAN+rVV10": 0.01}}, {"quantity": "reaction energy", "definition": "The energy of the path's end less that of the reactants apart. It's negative where the step releases energy. The product is the minimum in which this path ends, and may not be the lowest.", "eV": {"r²SCAN+rVV10": -2.51, "CCSD(T) on a cluster": -2.38, "HSE06-D3(BJ)": -2.38, "rev-vdW-DF2": -2.23, "RPBE": -1.31, "ωB97M-V on a cluster": -2.51}, "agreement": "The slab's 3 methods with dispersion agree on the sign, and span 0.28 eV, or 11% of r²SCAN+rVV10's value. RPBE, without dispersion, has the same sign as r²SCAN+rVV10.", "zero_point_term_to_add_eV": {"r²SCAN+rVV10": 0.04}}], "rate_constants": {"about": "log₁₀ of rates in s⁻¹ over one saddle at one site, by harmonic transition-state theory. Each takes its method's energies, and r²SCAN+rVV10's quantum vibrations of the atoms that the zero-point terms cover, with those under 50 cm⁻¹ raised to that. The spread is that of the methods with dispersion. It isn't the whole error, since tunnelling, other paths, anharmonic motion and the other atoms' entropy are left out. None is given where a barrier is too low for the theory, or from a molecule that the method binds by under 3kT. They haven't been checked against measurements, and aren't rates of growth or etching.", "tables": [{"of": "From the gas over the saddle. It's for a free site and an ideal gas at 1 Torr, and holds while adsorbed molecules mostly desorb again. None is given where they would mostly fill the site.", "rates": [{"celsius": 25, "log10_per_second": {"r²SCAN+rVV10": -4.7, "CCSD(T) on a cluster": -10.7, "HSE06-D3(BJ)": -7.1, "rev-vdW-DF2": -4.0, "RPBE": -19.5, "ωB97M-V on a cluster": -11.2}, "spread_in_decades": 7.2}, {"celsius": 250, "log10_per_second": {"r²SCAN+rVV10": -1.7, "CCSD(T) on a cluster": -5.1, "HSE06-D3(BJ)": -3.1, "rev-vdW-DF2": -1.3, "RPBE": -10.2, "ωB97M-V on a cluster": -5.5}, "spread_in_decades": 4.2}, {"celsius": 600, "log10_per_second": {"r²SCAN+rVV10": 0.0, "CCSD(T) on a cluster": -2.1, "HSE06-D3(BJ)": -0.8, "rev-vdW-DF2": 0.2, "RPBE": -5.1, "ωB97M-V on a cluster": -2.2}, "spread_in_decades": 2.4}]}, {"of": "From the adsorbed complex over the saddle. The molecule can desorb instead, so this doesn't rank gases by how readily they react.", "rates": [{"celsius": 25, "log10_per_second": {"r²SCAN+rVV10": 1.8, "CCSD(T) on a cluster": -4.2, "HSE06-D3(BJ)": -0.8, "rev-vdW-DF2": 2.9, "RPBE": null, "ωB97M-V on a cluster": -5.0}, "spread_in_decades": 7.9}, {"celsius": 250, "log10_per_second": {"r²SCAN+rVV10": 5.9, "CCSD(T) on a cluster": 2.5, "HSE06-D3(BJ)": 4.4, "rev-vdW-DF2": 6.6, "RPBE": null, "ωB97M-V on a cluster": 2.0}, "spread_in_decades": 4.6}]}, {"of": "Backwards from the path's end over the saddle.", "rates": [{"celsius": 25, "log10_per_second": {"r²SCAN+rVV10": -35.1, "CCSD(T) on a cluster": -38.9, "HSE06-D3(BJ)": -35.4, "rev-vdW-DF2": -29.7, "RPBE": -29.7, "ωB97M-V on a cluster": -41.6}, "spread_in_decades": 11.9}, {"celsius": 250, "log10_per_second": {"r²SCAN+rVV10": -14.3, "CCSD(T) on a cluster": -16.5, "HSE06-D3(BJ)": -14.5, "rev-vdW-DF2": -11.3, "RPBE": -11.3, "ωB97M-V on a cluster": -18.0}, "spread_in_decades": 6.7}, {"celsius": 600, "log10_per_second": {"r²SCAN+rVV10": -3.3, "CCSD(T) on a cluster": -4.6, "HSE06-D3(BJ)": -3.4, "rev-vdW-DF2": -1.4, "RPBE": -1.4, "ωB97M-V on a cluster": -5.5}, "spread_in_decades": 4.1}]}]}, "notes": ["A separate search over sites and conformers found no product of this equation alone that lies more than 0.05 eV below this path's.", "HSE06-D3(BJ)'s values, and those on a cluster that build on them, are less sure, since the program warned of the saddle (dispersion reference change)."], "states": {"about": "All of these are r²SCAN+rVV10's, unless a key names another method. An atom's number is its place in the cell, and a bonded neighbour is any atom within about 1.3 times the sum of the covalent radii, which at a saddle can be a mere contact. Energies count from the surface before the step, with any arriving gas far away. An imaginary wavenumber is from DFT's curvature along a direction that the optimiser's model gave, so its size is a lower limit. Bader's charges are left out where their basins were doubtful, and on a slab with covalent bonds between like atoms, where their signs can mislead. Löwdin's are on another scale, and are too positive by the electrons that their orbitals miss, as their mean shows. A slab's gap and edges are those of the whole thin slab at its k-points, surface states and underside included, so they aren't the material's own. Those points omit Γ, so they can overstate even the slab's gap, and serve only to compare states. Where a molecule has no bound empty level, its LUMO is a state of its box. The dipole is the whole cell's, and is positive where its positive end is on top.", "in_order": [{"state": "the surface before the step", "is": "a minimum", "lengths_Å": {"Ge50–Si42": 2.46}, "bonded_neighbours_Å": {"Si42": "Si37 2.35, Si49 2.37, Si34 2.43, Ge50 2.46", "Ge50": "Cl74 2.14, Cl81 2.24, Si47 2.37, Si42 2.46"}, "loewdin_charges_e": {"Si42": 0.03, "Ge50": 0.49, "mean of all atoms": 0.04}, "gap_eV": {"r²SCAN+rVV10": 1.48, "HSE06-D3(BJ)": 1.9}, "band_edges_from_the_vacuum_eV": {"r²SCAN+rVV10": {"highest_filled": -6.29, "lowest_empty": -4.82}, "HSE06-D3(BJ)": {"highest_filled": -6.58, "lowest_empty": -4.69}}, "dipole_e_Å": -0.89}, {"state": "the arriving gas", "is": "a molecule of Cl₂", "lengths_Å": {"Cl83–Cl84": 1.99}, "bonded_neighbours_Å": {"Cl83": "Cl84 1.99", "Cl84": "Cl83 1.99"}, "loewdin_charges_e": {"Cl83": 0.05, "Cl84": 0.05, "mean of all atoms": 0.05}, "homo_lumo_gap_eV": {"r²SCAN+rVV10": 3.47, "HSE06-D3(BJ)": 4.75}}, {"state": "the adsorbed complex", "is": "a minimum off the path, the lowest that was found with the gas whole, which may lie at another site", "energy_eV": -0.21, "lengths_Å": {"Cl83–Cl84": 1.99, "Cl83–Cl76": 3.35, "Cl83–Cl74": 3.6}, "bonded_neighbours_Å": {"Cl74": "Ge50 2.15", "Cl76": "Ge52 2.17", "Cl83": "Cl84 1.99", "Cl84": "Cl83 1.99"}, "loewdin_charges_e": {"Cl74": -0.2, "Cl76": -0.23, "Cl83": 0.05, "Cl84": 0.04, "mean of all atoms": 0.04}, "gap_eV": {"r²SCAN+rVV10": 1.49, "HSE06-D3(BJ)": 1.91}, "dipole_e_Å": -0.92}, {"state": "the path's start", "is": "a minimum", "energy_eV": -0.18, "lengths_Å": {"Ge50–Cl83": 6.84, "Si42–Cl84": 5.88, "Cl83–Cl84": 1.99, "Ge50–Si42": 2.46}}, {"state": "the saddle", "is": "a saddle", "energy_eV": 0.36, "lengths_Å": {"Ge50–Cl83": 4.43, "Si42–Cl84": 2.99, "Cl83–Cl84": 2.09, "Ge50–Si42": 2.72}, "angles_deg": {"Cl84–Cl83–Ge50": 23, "Si42–Ge50–Cl83": 86, "Cl83–Cl84–Si42": 163, "Ge50–Si42–Cl84": 54}, "imaginary_wavenumber_per_cm": 46, "bonded_neighbours_Å": {"Si42": "Si49 2.40, Si34 2.43, Si37 2.45, Ge50 2.72", "Ge50": "Cl74 2.19, Cl81 2.21, Cl84 2.62, Si47 2.37, Si42 2.72", "Cl83": "Cl84 2.09", "Cl84": "Cl83 2.09, Ge50 2.62"}, "loewdin_charges_e": {"Si42": 0.05, "Ge50": 0.49, "Cl83": -0.04, "Cl84": 0.07, "mean of all atoms": 0.04}, "gap_eV": {"r²SCAN+rVV10": 1.05, "HSE06-D3(BJ)": 1.54}, "dipole_e_Å": -0.92}, {"state": "the path's end", "is": "a minimum", "energy_eV": -2.51, "lengths_Å": {"Ge50–Cl83": 2.17, "Si42–Cl84": 2.1, "Cl83–Cl84": 3.16, "Ge50–Si42": 4.62}, "bonded_neighbours_Å": {"Si42": "Cl84 2.10, Si34 2.33, Si49 2.34, Si37 2.38", "Ge50": "Cl83 2.17, Cl81 2.17, Cl74 2.17, Si47 2.52", "Cl83": "Ge50 2.17", "Cl84": "Si42 2.10"}, "loewdin_charges_e": {"Si42": 0.3, "Ge50": 0.7, "Cl83": -0.21, "Cl84": -0.18, "mean of all atoms": 0.04}, "gap_eV": {"r²SCAN+rVV10": 1.56, "HSE06-D3(BJ)": 1.98}, "dipole_e_Å": -1.03}]}, "structures": {"about": "Positions in Å of the reacting groups and the atoms that hold them, with the vacuum along +z. The minima and saddles are r²SCAN+rVV10's. The slab is periodic in its plane, so two bonded atoms may be printed a cell apart.", "the path's start": "Si34 5.58 8.27 12.70; Si37 8.37 5.50 12.43; Si42 7.10 6.80 13.91; Si47 9.77 9.86 13.76; Si49 6.11 5.05 15.17; Ge50 8.55 8.37 15.12; Cl74 6.99 9.17 16.36; Cl81 10.16 8.35 16.67; Cl83 4.27 7.40 20.37; Cl84 5.68 8.41 19.39", "the saddle": "Si34 5.56 8.27 12.70; Si37 8.32 5.61 12.55; Si42 6.98 6.91 14.13; Si47 9.87 9.80 13.73; Si49 6.04 4.97 15.18; Ge50 8.61 8.69 15.39; Cl74 8.02 10.66 16.16; Cl81 10.20 8.44 16.91; Cl83 6.02 8.07 18.92; Cl84 6.69 7.84 16.96", "the path's end": "Si34 5.42 8.26 12.39; Si37 8.34 5.62 12.42; Si42 6.72 6.83 13.68; Si47 9.90 9.75 14.29; Si49 5.99 5.08 15.05; Ge50 9.25 9.28 16.68; Cl74 8.78 11.38 16.96; Cl81 11.07 8.71 17.72; Cl83 7.81 8.45 18.07; Cl84 7.00 8.43 15.02"}, "notes_on_the_results": {"doubts": ["The layer is crowded, with a Cl of the reacting atom 2.98 Å from another atom's, and the energies include that strain or its relief."]}, "run_times": ["search for the lowest product with the learned potential PET-MAD and D3(BJ), 2 runs (82 to 84 atoms): 237 to 290 s each on 16 vCPUs (AMD EPYC).", "r²SCAN+rVV10 relaxation, with the learned potential PET-MAD choosing the steps, 8 runs (80 to 84 atoms): 36 to 192 s each on 16 vCPUs (AMD EPYC, AMD EPYC 9755, Intel Xeon).", "r²SCAN+rVV10 single point, with a search for lower electronic states, 11 runs (80 to 84 atoms): 76 to 314 s each on 16 vCPUs (AMD EPYC, AMD EPYC 9755, Intel Xeon, Intel Xeon 6975P-C).", "r²SCAN+rVV10 relaxation of a molecule in the DFT code, with the learned potential PET-MAD choosing the steps (2 atoms): 10 s on 8 vCPUs (AMD EPYC).", "r²SCAN+rVV10 single point of a molecule in the DFT code, with a search for lower electronic states (2 atoms): 13 s on 8 vCPUs (AMD EPYC).", "relaxations with the learned potential PET-MAD and D3(BJ) (82 atoms): 126 s on 8 vCPUs (AMD EPYC).", "search for the step's paths with the learned potential PET-MAD and D3(BJ) (84 atoms): 3,194 s on 16 vCPUs (AMD EPYC).", "starts for a second search with the learned potential PET-MAD and D3(BJ) (84 atoms): 172 s on 8 vCPUs (Intel Xeon).", "searches for saddles and their ends with a learned potential, and not DFT (84 atoms): 121 s on one shared H100.", "r²SCAN+rVV10 search for saddles and their ends in the DFT code, with the learned potential PET-MAD choosing the steps (84 atoms): 1,620 s on 16 vCPUs (Intel Xeon 6975P-C).", "first guesses at the step's saddles with the learned potential PET-MAD and D3(BJ) (84 atoms): 295 s on 16 vCPUs (AMD EPYC).", "relaxations with a learned potential, and not DFT (84 atoms): 27 s on one shared H100.", "checks of the proposed structures with the learned potential PET-MAD and D3(BJ) (84 atoms): 17 s on 8 vCPUs (AMD EPYC).", "rev-vdW-DF2 single point of a molecule in the DFT code, with a search for lower electronic states (2 atoms): 9 s on 8 vCPUs (AMD EPYC).", "RPBE single point of a molecule in the DFT code, with a search for lower electronic states (2 atoms): 5 s on 8 vCPUs (AMD EPYC).", "HSE06-D3(BJ) single point of a molecule in the DFT code, with a search for lower electronic states (2 atoms): 9 s on 8 vCPUs (AMD EPYC).", "rev-vdW-DF2 single point, with a search for lower electronic states (82 atoms): 57 s on 16 vCPUs (AMD EPYC).", "RPBE single point, with a search for lower electronic states (82 atoms): 59 s on 16 vCPUs (AMD EPYC).", "HSE06-D3(BJ) single point, with a search for lower electronic states (82 atoms): 734 s on 16 vCPUs (Intel Xeon).", "rev-vdW-DF2 single points on 3 structures in the DFT code, with a search for lower electronic states (84 atoms): 462 s on 16 vCPUs (Intel Xeon).", "RPBE single points on 3 structures in the DFT code, with a search for lower electronic states (84 atoms): 182 s on 16 vCPUs (AMD EPYC).", "HSE06-D3(BJ) single points on 3 structures in the DFT code, with a search for lower electronic states (84 atoms): 2,021 s on 16 vCPUs (Intel Xeon).", "r²SCAN+rVV10 force constants by finite differences in the DFT code, 4 runs (82 to 84 atoms): 636 to 776 s each on 16 vCPUs (AMD EPYC, Intel Xeon).", "r²SCAN+rVV10 force constants by finite differences in the DFT code (2 atoms): 23 s on 8 vCPUs (AMD EPYC).", "single points of a molecule or a capped cluster in HSE06-D3(BJ), ωB97M-V, r²SCAN+rVV10, in a triple-zeta basis, in the DFT code, 5 runs (2 to 22 atoms): 3 to 41 s each on 8 vCPUs (AMD EPYC, Intel Xeon).", "CCSD(T) of a molecule or a capped cluster in a triple-zeta basis, with MP2 in a quadruple-zeta one, in the DFT code (20 atoms): 122 s on 16 vCPUs (AMD EPYC).", "CCSD(T) of a molecule or a capped cluster in a triple-zeta basis, with MP2 in a quadruple-zeta one, in the DFT code (2 atoms): 4 s on 8 vCPUs (AMD EPYC).", "CCSD(T) of a molecule or a capped cluster in a triple-zeta basis, with MP2 in a quadruple-zeta one, in the DFT code, 3 runs (22 atoms): 75 to 144 s each on 32 vCPUs (AMD EPYC, AMD EPYC 9755)."]}